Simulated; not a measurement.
{"formula": "Rb2TlAgCl6", "space_group": "P2_1/c", "property": "Bader charges", "method": {"name": "r²SCAN+rVV10, with Bader's analysis of the density", "program": "our DFT code", "known_error": "In our tests on over 100 crystals, our DFT code's and VASP's mean charges of an element differed by 0.01 e in the median, and by about 0.3 e at most, in perchlorates, where our DFT code's match a calculation with all the electrons."}, "notes": ["A Bader charge is not an oxidation state: in a salt it's usually smaller, and in an alloy it also counts how the atoms share the space.", "Our own script averages the atoms' charges, and gives any maximum of the density on a bond between two like atoms of a non-metal or metalloid to those atoms.", "The values leave out spin–orbit coupling.", "The remaining notes are on the crystal's structure and ground state.", "r²SCAN+rVV10 puts Cu's and Ag's filled d levels too high, so such a compound's gap is typically 1 to 2 eV too narrow, and can close."], "caution": "The crystal's structure or ground state is in some doubt; see the notes after the results.", "values": {"mean_charges_e": {"Rb": 0.88, "Tl": 1.33, "Ag": 0.69, "Cl": -0.63}, "mean_basin_volumes_Å3": {"Rb": 28.3, "Tl": 17.9, "Ag": 17.9, "Cl": 31.1}}, "structure": {"cell": {"a": 7.245, "b": 7.365, "c": 12.684, "beta": 124.55}, "sites": [["Rb", "4e", 0.2636, 0.049, 0.7503], ["Tl", "2a", 0, 0, 0], ["Ag", "2d", 0.5, 0, 0.5], ["Cl", "4e", 0.1929, -0.0014, 0.2471], ["Cl", "4e", 0.2307, 0.7087, 0.0258], ["Cl", "4e", 0.3207, 0.2054, 0.0295]], "relaxed_in": "r²SCAN+rVV10", "starting_structure": "a calculated one from the Alexandria database"}, "ground_state": {"method": "r²SCAN+rVV10", "program": "our DFT code", "energy_above_hull_meV_per_atom": 0, "magnetic_order": "none"}, "notes_on_the_results": {"notes": ["The remaining notes are on the crystal's structure and ground state.", "Learned potentials relaxed some other structures of this formula and put them higher, and DFT didn't calculate them, so one may still be lower."]}, "run_times": {"this_property": ["Our DFT code, r²SCAN+rVV10 single point with Bader charges (20 atoms, 72 k-points): 24 s on 16 vCPUs (Intel Xeon)."]}}